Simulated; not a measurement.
{"formula": "BaPr2PdO5", "space_group": "P4/mbm", "property": "orbital make-up of the electronic states", "method": {"name": "r²SCAN, with Löwdin's projections of the states", "program": "our DFT code", "known_error": "In our tests on 61 crystals, our DFT code and VASP agreed within 0.05 eV on a centre and 1 point on a share nine times in ten, but another choice of orbitals often changes a share by 10 to 60% of itself, and typically moves a centre by 0.1 eV, or by 0.3 for an early metal's d and 0.7 for a metal's p."}, "notes": ["Our DFT code projects the states on free atoms' orbitals, made orthogonal by Löwdin's method, and our own script averages over energy, so counts and shares are approximate.", "A shell's centre is the mean energy of the middle 80% of its filled states, over all its element's atoms, and its marks are the means around their 10% and 90% points. Its count includes its share of the bonds, so a formally empty shell has one too.", "What a shell has below the lowest energy that is counted, as in the 2s bands of N, O and F, is left out, so its count can be short.", "Energies are from the valence-band top, and states are counted down to −12 eV, or −17 for Ba 5p. A shell may have gaps between its marks, so its centre is a mean and needn't be a level. Weight in a distant band can pull a mark far out, and the centre too.", "The shares of the highest filled and the lowest empty state are means over any states that are degenerate with them. Those within 0.3 eV can differ, since a flatter band nearby can outweigh that state.", "The rest of the states lies in shells that aren't named, such as most elements' outer s, or in no orbital, as between the atoms. Most metals' empty p shells aren't projected on, so their neighbours' counts and shares take in part of that weight.", "The empty d shell of Ba is projected on for the shares, and not for the counts.", "The d shells of Ba and Pr are wide enough to take in part of the neighbours' states, so their weight in the filled states can be too high.", "These states are calculated without spin–orbit coupling, which would split Ba 5p.", "The remaining notes are on the crystal's structure and ground state.", "Pr is calculated as trivalent, with its 4f electrons held in the core, so their moment and levels are left out. Its PAW file is pslibrary's, regenerated with an added f projector that was set by agreement with VASP.", "Pr's filled 4f level can really lie above the anions' bands, and narrow the gap greatly.", "The gap in r²SCAN is usually too narrow, unless a real 4f level lies inside it."], "structure": {"cell": {"a": 6.822, "c": 5.936}, "sites": [["Ba", "2a", 0, 0, 0], ["Pr", "4h", 0.1724, 0.6724, 0.5], ["Pd", "2d", 0, 0.5, 0], ["O", "2b", 0, 0, 0.5], ["O", "8k", 0.3596, 0.8596, 0.2481]], "relaxed_in": "r²SCAN", "starting_structure": "a measured one from the Crystallography Open Database"}, "values": {"filled_shells": {"Ba 5p": {"electrons_per_atom": 5.9, "centre_eV": -11.66, "lower_mark_eV": -11.8, "upper_mark_eV": -11.1}, "Pr 5d": {"electrons_per_atom": 1.3, "centre_eV": -2.78, "lower_mark_eV": -4.7, "upper_mark_eV": -1.0}, "Pd 4d": {"electrons_per_atom": 8.5, "centre_eV": -2.2, "lower_mark_eV": -4.8, "upper_mark_eV": -0.2}, "O 2p": {"electrons_per_atom": 5.0, "centre_eV": -2.34, "lower_mark_eV": -4.4, "upper_mark_eV": -0.5}}, "shares_within_0.3_eV_of_the_valence_band_top_percent": {"O 2p": 51, "Pd 4d": 44, "Pr 5d": 2, "Ba 5d": 1, "the rest": 2}, "shares_within_0.3_eV_of_the_conduction_band_bottom_percent": {"Pd 4d": 45, "O 2p": 34, "Pr 5d": 11, "Ba 5d": 1, "the rest": 10}, "shares_of_the_highest_filled_state_percent": {"O 2p": 58, "Pd 4d": 38, "Ba 5d": 2, "Pr 5d": 1, "the rest": 1}, "shares_of_the_lowest_empty_state_percent": {"Pd 4d": 43, "O 2p": 31, "Pr 5d": 15, "Ba 5d": 1, "the rest": 10}}, "ground_state": {"method": "r²SCAN", "program": "our DFT code", "energy_above_hull_meV_per_atom": 0, "magnetic_order_without_4f_moments": "none"}, "notes_on_the_results": {"notes": ["The highest energy at which Ba 5p holds most of the states is −11.41 eV, and the next band begins 6.20 eV above that."]}, "run_times": {"this_property": ["Our DFT code, r²SCAN single point with density of states, 2 runs (18 atoms, 80 k-points, 640-point k-mesh for the density of states): 24 to 27 s each on 16 vCPUs (AMD EPYC).", "Of these, the runs added for the analysis of the shells (methods run: r²SCAN) used 6.4 vCPU-minutes.", "Of these, the runs added for the analysis of the band edges (methods run: r²SCAN) used 7.2 vCPU-minutes.", "A calculation may also rest on runs that weren't added for it."]}}